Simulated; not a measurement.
{"formula": "Sc2Ti2SbAs", "space_group": "I4mm", "property": "Bader charges", "method": {"name": "r²SCAN, with Bader's analysis of the density", "program": "our DFT code", "known_error": "In our tests on over 100 crystals, our DFT code's and VASP's mean charges of an element differed by 0.01 e in the median, and by about 0.3 e at most, in perchlorates, where our DFT code's match a calculation with all the electrons."}, "notes": ["A Bader charge is not an oxidation state: in a salt it's usually smaller, and in an alloy it also counts how the atoms share the space.", "Our own script averages the atoms' charges, and gives any maximum of the density on a bond between two like atoms of a non-metal or metalloid to those atoms.", "Electrons between the atoms, as in an electride, count as an atom's unless the density has a maximum there.", "The values leave out spin–orbit coupling.", "The remaining notes are on the crystal's structure and ground state.", "r²SCAN can give a metal moments that are too large, or that the real one lacks, and can choose the wrong order."], "caution": "The crystal's structure or ground state is in some doubt; see the notes after the results.", "values": {"mean_charges_e": {"Sc": 1.43, "Ti": 0.64, "Sb": -2.07, "As": -2.07}, "mean_basin_volumes_Å3": {"Sc": 12.4, "Ti": 14.6, "Sb": 33.9, "As": 28.9}}, "structure": {"cell": {"a": 3.936, "c": 15.083}, "sites": [["Sc", "2a", 0, 0, 0], ["Sc", "2a", 0, 0, 0.3526], ["Ti", "4b", 0, 0.5, 0.1659], ["Sb", "2a", 0, 0, 0.8053], ["As", "2a", 0, 0, 0.5385]], "relaxed_in": "r²SCAN", "starting_structure": "a calculated one from the Open Quantum Materials Database"}, "ground_state": {"method": "r²SCAN", "program": "our DFT code", "energy_above_hull_meV_per_atom": 33, "magnetic_order": "antiferromagnetic"}, "notes_on_the_results": {"notes": ["The remaining notes are on the crystal's structure and ground state.", "In its magnetic order, a distortion shifts atoms by up to 0.03 Å, which is averaged out in the structure that is given."]}, "run_times": {"this_property": ["Our DFT code, r²SCAN single point with Bader charges (24 atoms, 200 k-points, spin-polarised): 3.1 min on 16 vCPUs (AMD EPYC)."]}}